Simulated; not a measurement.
{"formula": "TaFe4Co", "space_group": "F-43m", "property": "orbital make-up of the electronic states", "method": {"name": "r²SCAN, with Löwdin's projections of the states", "program": "our DFT code", "known_error": "In our tests on 61 crystals, our DFT code and VASP agreed within 0.05 eV on a centre and 1 point on a share nine times in ten, but another choice of orbitals often changes a share by 10 to 60% of itself, and typically moves a centre by 0.1 eV, or by 0.3 for an early metal's d and 0.7 for a metal's p."}, "notes": ["Our DFT code projects the states on free atoms' orbitals, made orthogonal by Löwdin's method, and our own script averages over energy, so counts and shares are approximate.", "A shell's centre is the mean energy of the middle 80% of its filled states, over all its element's atoms, and its marks are the means around their 10% and 90% points. Its count includes its share of the bonds, so a formally empty shell has one too.", "Energies are from the Fermi level, and states are counted down to −12 eV, or −17 for Ta 5d. A shell may have gaps between its marks, so its centre is a mean and needn't be a level. Weight in a distant band can pull a mark far out, and the centre too.", "Densities of states are of both spins, and are converged to about 5%, except beside narrow peaks and in dips. Those at the Fermi level are averaged over about 0.1 eV, so beside a steep edge they take in its tail.", "The rest of the states lies in shells that aren't named, such as most elements' outer s, or in no orbital, as between the atoms. Most metals' empty p shells aren't projected on, so their neighbours' counts and shares take in part of that weight.", "These states are calculated without spin–orbit coupling, which would split Ta 5d.", "The remaining notes are on the crystal's structure and ground state.", "r²SCAN puts the magnetic metals Cr, Fe and Co too low in energy beside many of their compounds, so one that has been made can seem unstable, most of all where that element is among its competing phases.", "r²SCAN can give a metal moments that are too large, or that the real one lacks, and can choose the wrong order."], "structure": {"cell": {"a": 6.697}, "sites": [["Ta", "4a", 0, 0, 0], ["Fe", "16e", 0.6249, 0.6249, 0.6249], ["Co", "4c", 0.25, 0.25, 0.25]], "relaxed_in": "r²SCAN", "starting_structure": "a calculated one from the Alexandria database"}, "values": {"filled_shells": {"Ta 5d": {"electrons_per_atom": 4.1, "centre_eV": -2.82, "lower_mark_eV": -5.0, "upper_mark_eV": -0.9}, "Fe 3d": {"electrons_per_atom": 6.8, "centre_eV": -2.6, "lower_mark_eV": -4.7, "upper_mark_eV": -0.9}, "Co 3d": {"electrons_per_atom": 7.7, "centre_eV": -2.6, "lower_mark_eV": -4.3, "upper_mark_eV": -0.8}}, "states_at_the_fermi_level_per_eV_per_atom": 1.13, "mean_states_per_eV_per_atom_in_ranges_from_the_fermi_level": {"−1.5 to 0 eV": 0.97, "−0.3 to 0 eV": 1.12, "0 to 0.3 eV": 0.8, "0 to 1.5 eV": 0.8}, "shares_at_the_fermi_level_percent": {"Fe 3d": 49, "Co 3d": 31, "Ta 5d": 12, "the rest": 8}, "states_at_the_fermi_level_per_eV_per_atom_of_its_element": {"Ta 5d": 0.81, "Fe 3d": 0.84, "Co 3d": 2.08}}, "ground_state": {"method": "r²SCAN", "program": "our DFT code", "energy_above_hull_meV_per_atom": 159, "magnetic_order": "ferrimagnetic"}, "notes_on_the_results": {"notes": ["Within 1.5 eV of the Fermi level the density of states, per eV and atom and averaged over about 0.1 eV, is highest (2.34) at the lower end of that range. Within 1.5 eV of the Fermi level it is lowest (0.37) at −0.70 eV."]}, "run_times": {"this_property": ["Our DFT code, r²SCAN single point with density of states (6 atoms, 9×9×9 k-mesh, 17×17×17 k-mesh for the density of states, spin-polarised): 1.9 min on 4 vCPUs (Intel Xeon)."]}}